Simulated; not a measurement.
{"material": "amorphous Si₇₉Mg₁₅Al₆ oxide", "family": "silicate glasses and oxynitrides", "design": {"base": "Si", "second": "Al", "second_percent": 6, "third": "Mg", "third_percent": 15, "fourth": null, "fourth_percent": 0, "nitrogen": 0}, "nominal_atomic_percent": {"Al": 2.13, "Mg": 5.32, "O": 64.54, "Si": 28.01}, "method": "One cell of this glass, which learned potentials quenched from the melt and DFT then relaxed. One cell's values scatter about the glass's. Springs kept the hot anions from pairing. So fast a quench leaves more disorder than a real glass has, and the composition may really crystallise or unmix. VASP then calculated the cells in r²SCAN+rVV10 at one k-point, without spin. A cell counts as relaxed if no force is over 0.15 eV/Å. A learned potential proposes how the ions follow a strain or a field, and directions in which it slides are pinned. That can leave one cell's modulus a fifth too high. The moduli are Voigt's averages, an upper bound. Neighbours are counted within 1.32 times the cation's usual distance to its three nearest anions, and their means are over the cations. The mean bond length averages each kind of bond's median. The formation energy is from the elements' crystals and molecules, whose runs had their own cutoff and k-meshes, with no correction. The electrons' responses are plain r²SCAN's. The spectrum is of independent electrons on a finer mesh, with the empty bands raised by HSE06's shift. Tauc's line is fitted where α is 30,000 to 200,000 per cm, and no gap is given where it ends well below the cells' lowest transitions. The index is at 633 nm, from ε∞ in a finite field, with that spectrum's dispersion.", "check_against_measurements": {"summary": "Against measurements on dense films and bulk glasses of oxides and oxynitrides, this method's mean error, and its root-mean-square error in a change, were: density 1% low and 5% (45 cases); Young's modulus 18% low and 21% (29 cases); index 1% high and 3% (34 cases); dielectric constant κ 3% low and 37% (76 cases); Tauc gap 13% low and 23% (31 cases, and 1 with no value). Over amorphous materials of all sorts, they were 1% high and 2% for 50 bond lengths, and 1% high and 13% for 53 coordination numbers. No formation energy or thermal conductivity was compared.", "properties": {"density": {"bar": "met", "least_change_taken_as_resolved": "12%"}, "Young's modulus": {"bar": "missed, with an error in a change of 21% (23% among films), against a bar of 11% and 64% for predicting no change", "least_change_taken_as_resolved": "26%"}, "refractive index": {"bar": "missed, with an error in a change of 4.1% among films, against a bar of 3.5% and 19% for predicting no change", "least_change_taken_as_resolved": "7%"}, "dielectric constant κ": {"bar": "missed, with an error in a change of 37% (45% among films), against a bar of 15% and 90% for predicting no change", "least_change_taken_as_resolved": "57%"}, "Tauc gap": {"bar": "missed, with an error in a change of 23%, against a bar of 9% and 39% for predicting no change", "least_change_taken_as_resolved": "26%"}, "mean bond length": {"bar": "missed, with an error in a change of 2.7% among films, against a bar of 2% and 22% for predicting no change", "least_change_taken_as_resolved": "4%"}, "mean coordination number": {"bar": "missed, with an error in a change of 13% (15% among films), against a bar of 10% and 69% for predicting no change", "least_change_taken_as_resolved": "17%"}}}, "atoms_in_the_cell": {"Al": 2, "Mg": 6, "O": 65, "Si": 28}, "density_g_per_cm3": 2.424, "youngs_modulus_gpa": 76.4, "mean_coordination": 4.028, "mean_bond_length_angstrom": 1.693, "formation_energy_ev_per_atom": -2.952, "static_dielectric_constant": 4.851, "refractive_index": 1.516, "tauc_gap_ev": 6.636, "bulk_modulus_gpa": 53.774, "shear_modulus_gpa": 30.24, "electronic_dielectric_constant": 2.271, "hse06_gap_between_levels_at_gamma_ev": 5.943, "failures": [], "structure_from_the_learned_potential": {"cubic_cell_side_angstrom": 11.174, "positions_angstrom": {"Al": [[7.294, 7.742, 1.557], [4.897, 7.286, 10.733]], "Mg": [[2.894, 9.521, 5.172], [8.16, 8.496, 9.951], [10.647, 9.974, 10.301], [5.338, 0.794, 4.992], [2.894, 7.788, 8.005], [1.654, 7.596, 3.159]], "O": [[8.752, 1.839, 6.623], [5.171, 5.904, 4.711], [2.58, 9.591, 7.134], [8.105, 6.916, 0.234], [4.358, 1.088, 6.608], [3.564, 4.804, 1.641], [1.298, 7.403, 8.866], [4.517, 7.797, 9.078], [4.867, 8.018, 6.512], [10.559, 9.918, 3.555], [2.179, 9.436, 3.233], [5.872, 5.849, 10.706], [8.401, 6.752, 6.929], [6.058, 6.154, 7.714], [2.106, 4.631, 10.658], [7.671, 5.496, 3.98], [1.718, 0.926, 8.205], [3.022, 7.536, 4.73], [0.776, 11.006, 6.026], [0.254, 1.021, 2.308], [6.762, 11.017, 1.212], [3.383, 5.962, 6.8], [4.057, 10.822, 4.161], [1.125, 3.902, 3.093], [0.395, 2.927, 9.408], [10.1, 1.083, 4.592], [4.481, 9.716, 1.836], [6.108, 6.802, 2.384], [10.814, 7.69, 6.867], [9.996, 8.256, 9.472], [10.96, 7.443, 3.214], [6.918, 8.608, 8.478], [6.059, 8.651, 0.247], [7.741, 4.183, 7.064], [7.178, 1.241, 4.588], [1.681, 2.128, 0.349], [9.115, 8.186, 4.912], [4.775, 0.027, 10.822], [3.591, 2.735, 3.216], [8.963, 3.305, 4.409], [8.822, 10.169, 11.019], [2.752, 0.441, 1.857], [6.472, 1.989, 7.802], [5.756, 4.14, 2.757], [0.306, 9.859, 8.395], [4.265, 2.038, 9.232], [8.123, 5.616, 9.228], [1.53, 1.823, 4.581], [11.084, 4.009, 0.665], [0.123, 2.317, 6.751], [7.856, 4.131, 0.133], [9.988, 5.651, 5.25], [8.62, 2.754, 9.125], [1.296, 6.01, 1.646], [0.787, 10.767, 0.164], [8.536, 8.546, 2.412], [6.534, 1.986, 10.451], [8.886, 0.278, 2.384], [2.121, 3.66, 7.723], [2.68, 4.109, 5.21], [4.599, 2.517, 0.789], [4.595, 3.647, 7.118], [8.785, 1.597, 0.307], [3.34, 6.995, 0.263], [9.948, 5.007, 2.695]], "Si": [[1.427, 10.644, 7.508], [1.115, 2.443, 8.049], [5.723, 7.744, 7.943], [9.15, 4.875, 4.099], [7.896, 2.696, 7.688], [3.34, 10.422, 2.76], [1.025, 3.413, 10.821], [8.324, 0.131, 0.873], [4.861, 2.123, 7.688], [7.459, 5.594, 10.705], [10.297, 0.221, 3.084], [4.169, 6.822, 5.579], [7.581, 5.647, 7.716], [1.348, 0.716, 1.1], [2.604, 5.646, 0.657], [11.171, 8.142, 8.395], [0.356, 1.3, 5.526], [2.232, 3.157, 3.993], [5.492, 10.181, 0.693], [4.427, 3.517, 2.045], [6.153, 5.59, 3.43], [7.971, 2.669, 10.611], [4.984, 1.65, 10.635], [8.53, 1.89, 5.024], [0.223, 4.777, 2.062], [9.622, 7.085, 5.96], [9.785, 8.466, 3.443], [3.197, 4.326, 6.728]]}}, "structure_relaxed_by_dft": {"cubic_cell_side_angstrom": 11.155, "positions_angstrom": {"Al": [[7.272, 7.74, 1.552], [4.885, 7.277, 10.708]], "Mg": [[2.926, 9.495, 5.168], [8.149, 8.495, 9.923], [10.647, 9.919, 10.306], [5.353, 0.771, 5.019], [2.891, 7.769, 7.995], [1.649, 7.584, 3.167]], "O": [[8.745, 1.815, 6.614], [5.153, 5.881, 4.702], [2.579, 9.571, 7.122], [8.082, 6.912, 0.232], [4.319, 1.084, 6.602], [3.563, 4.818, 1.628], [1.312, 7.373, 8.878], [4.517, 7.788, 9.054], [4.858, 8.014, 6.483], [10.55, 9.899, 3.546], [2.184, 9.423, 3.236], [5.854, 5.839, 10.676], [8.409, 6.727, 6.916], [6.05, 6.155, 7.681], [2.098, 4.64, 10.631], [7.653, 5.482, 3.996], [1.701, 0.928, 8.202], [2.998, 7.508, 4.725], [0.749, 10.987, 6.037], [0.262, 1.025, 2.303], [6.752, 10.993, 1.203], [3.379, 5.959, 6.803], [4.077, 10.798, 4.159], [1.097, 3.914, 3.101], [0.377, 2.938, 9.395], [10.085, 1.075, 4.585], [4.477, 9.697, 1.831], [6.097, 6.791, 2.38], [10.83, 7.665, 6.854], [9.978, 8.219, 9.455], [10.934, 7.422, 3.194], [6.915, 8.615, 8.444], [6.043, 8.63, 0.238], [7.712, 4.161, 7.041], [7.165, 1.243, 4.572], [1.685, 2.144, 0.351], [9.114, 8.177, 4.913], [4.768, 0.023, 10.784], [3.56, 2.751, 3.2], [8.973, 3.291, 4.405], [8.819, 10.135, 11.01], [2.761, 0.45, 1.855], [6.455, 1.96, 7.781], [5.75, 4.129, 2.745], [0.318, 9.826, 8.4], [4.25, 2.06, 9.218], [8.101, 5.591, 9.21], [1.525, 1.821, 4.58], [11.051, 4.011, 0.662], [0.115, 2.334, 6.739], [7.843, 4.124, 0.147], [9.993, 5.633, 5.236], [8.603, 2.745, 9.108], [1.29, 6.01, 1.644], [0.803, 10.752, 0.158], [8.506, 8.544, 2.417], [6.525, 1.979, 10.438], [8.872, 0.276, 2.387], [2.128, 3.654, 7.724], [2.662, 4.12, 5.208], [4.585, 2.509, 0.791], [4.601, 3.647, 7.093], [8.784, 1.587, 0.304], [3.326, 7.011, 0.257], [9.903, 5.007, 2.676]], "Si": [[1.425, 10.624, 7.505], [1.104, 2.449, 8.041], [5.718, 7.746, 7.914], [9.134, 4.862, 4.093], [7.878, 2.674, 7.67], [3.345, 10.412, 2.76], [1.016, 3.423, 10.802], [8.318, 0.126, 0.874], [4.845, 2.122, 7.674], [7.443, 5.581, 10.688], [10.288, 0.222, 3.078], [4.157, 6.802, 5.567], [7.57, 5.629, 7.693], [1.359, 0.728, 1.095], [2.593, 5.656, 0.65], [0.011, 8.108, 8.392], [0.349, 1.303, 5.526], [2.211, 3.165, 3.99], [5.48, 10.164, 0.681], [4.411, 3.52, 2.035], [6.142, 5.574, 3.426], [7.963, 2.663, 10.599], [4.971, 1.653, 10.614], [8.525, 1.878, 5.012], [0.205, 4.787, 2.056], [9.631, 7.065, 5.95], [9.765, 8.454, 3.436], [3.194, 4.321, 6.722]]}}, "run_times": ["melt and quench on the learned potential PET-MAD-S 1.6 (with VASP's single points, to correct its pressure), 6 runs (99 to 101 atoms): 2,895 to 7,710 s each on 4 vCPUs (AMD EPYC, Intel Xeon).", "r²SCAN+rVV10 relaxation in VASP, 6 runs (99 to 101 atoms): 273 to 766 s each on 16 vCPUs (AMD EPYC).", "r²SCAN response to a field in VASP, 4 runs (99 to 101 atoms): 953 to 3,322 s each on 16 vCPUs (AMD EPYC).", "r²SCAN+rVV10 force constants in VASP, 4 runs (99 to 101 atoms): 433 to 880 s each on 16 vCPUs (AMD EPYC).", "r²SCAN+rVV10 elastic constants in VASP, 6 runs (99 to 101 atoms): 689 to 1,094 s each on 16 vCPUs (AMD EPYC, Intel Xeon).", "HSE06 levels in VASP, 4 runs (99 to 101 atoms): 106 to 375 s each on 16 vCPUs (AMD EPYC, Intel Xeon).", "r²SCAN optical spectrum in VASP, 4 runs (99 to 101 atoms): 388 to 688 s each on 16 vCPUs (AMD EPYC, Intel Xeon).", "r²SCAN response to a field in VASP (again, by damped steps, as the Born charges had missed their sum rule) (99 atoms): 1,387 s on 16 vCPUs (AMD EPYC)."]}